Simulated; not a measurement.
{"formula": "CsBi(CO3)2", "space_group": "C2/c", "property": "Bader charges", "method": {"name": "r²SCAN, with Bader's analysis of the density", "program": "our DFT code", "known_error": "In our tests on over 100 crystals, our DFT code's and VASP's mean charges of an element differed by 0.01 e in the median, and by about 0.3 e at most, in perchlorates, where our DFT code's match a calculation with all the electrons."}, "notes": ["Sites are numbered by element in the order of the structure's list, and are given only where an element's atoms differ by 0.05 e or more.", "A Bader charge is not an oxidation state: in a salt it's usually smaller, and in an alloy it also counts how the atoms share the space.", "Our own script averages the atoms' charges, and gives any maximum of the density on a bond between two like atoms of a non-metal or metalloid to those atoms.", "The values leave out spin–orbit coupling.", "The remaining notes are on the crystal's structure and ground state.", "With spin–orbit coupling a gap in r²SCAN is usually too narrow, so it needn't be nearer the real one than the gap without."], "caution": "The crystal's structure or ground state is in some doubt; see the notes after the results.", "values": {"mean_charges_e": {"Cs": 0.91, "Bi": 2.12, "C": 2.32, "O": -1.28}, "charges_of_unlike_sites_e": {"O1": -1.26, "O2": -1.32, "O3": -1.27}, "mean_basin_volumes_Å3": {"Cs": 34.7, "Bi": 18.5, "C": 3.3, "O": 16.1}}, "structure": {"cell": {"a": 9.333, "b": 9.734, "c": 7.458, "beta": 111.92}, "sites": [["Cs", "4e", 0, 0.1055, 0.25], ["Bi", "4e", 0, 0.5867, 0.25], ["C", "8f", 0.2145, 0.3853, 0.2504], ["O", "8f", 0.0749, 0.394, 0.1125], ["O", "8f", 0.1918, 0.207, 0.7447], ["O", "8f", 0.2425, 0.4808, 0.3805]], "relaxed_in": "r²SCAN", "starting_structure": "a calculated one from the Alexandria database"}, "ground_state": {"method": "r²SCAN", "program": "our DFT code", "energy_above_hull_meV_per_atom": 12, "magnetic_order": "none"}, "notes_on_the_results": {"notes": ["The remaining notes are on the crystal's structure and ground state.", "The crystal lies 12 meV per atom above another structure of this formula, one built by analogy with a form of CsGdC₂O₆, in space group P-1.", "Without spin–orbit coupling, a wide gap in r²SCAN of an oxide of Bi is typically within about 10% of the measured edge of absorption."]}, "run_times": {"this_property": ["Our DFT code, r²SCAN single point with Bader charges (20 atoms, 144 k-points): 13 s on 16 vCPUs (Intel Xeon)."]}}